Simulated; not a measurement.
{"formula": "Ca2ZrMoO6", "space_group": "P2_1/c", "property": "refractive index and optical absorption", "method": {"name": "r²SCAN+U by independent particles, moved to HSE06's gap, without excitons, local fields, phonons or spin–orbit coupling", "program": "dft", "known_error": "We have no test on magnets, and in our tests on 54 other crystals with direct gaps over 1.2 eV, it missed the refractive index measured below the gap by 3% on average."}, "notes": ["Those differ slightly, which adds to the error of any difference between the runs, and can by itself fail a check.", "In a magnet one shift for all transitions is crude, and those within an ion's own shell, which colour many such crystals, are missing.", "The onsets share the error of HSE06's gap. In our one test on a magnet of a 4d or 5d metal HSE06's gap was about 2 eV wider than the measured one, and in 44 magnetic insulators of 3d metals it missed by 0.7 eV on average.", "The remaining notes are on the crystal's structure and ground state.", "The gap in r²SCAN+U may be too narrow, but a U on Mo or W can also open a gap in a crystal that is really a metal.", "r²SCAN+U can choose the wrong magnetic order, or give one to a crystal that really has none."], "caution": "Some of these results are doubtful; see the notes after them.", "structure": {"cell": {"a": 5.543, "b": 5.713, "c": 9.645, "beta": 125.28}, "sites": [["Ca", "4e", 0.2656, 0.0519, 0.7492], ["Zr", "2a", 0, 0, 0], ["Mo", "2d", 0.5, 0, 0.5], ["O", "4e", 0.1532, 0.0353, 0.2554], ["O", "4e", 0.2559, 0.7053, 0.0567], ["O", "4e", 0.3588, 0.2095, 0.0538]], "relaxed_in": "r²SCAN+U (U = 2.7 eV on Mo)", "starting_structure": "a calculated one from the Alexandria database"}, "values": {"refractive_index_at_long_wavelengths": 2.21, "electronic_permittivity": 4.87, "refractive_index_at_589_nm": 2.11, "refractive_index_at_589_nm_by_polarisation": {"at 43° from c": 1.93, "at 55° from c": 2.11, "at 43° from b": 2.28}, "birefringence_at_long_wavelengths": 0.064, "birefringence_at_589_nm": 0.348, "abbe_number": null, "onset_of_direct_absorption_at_1_per_μm_eV": 1.82, "onset_above_band_gap_eV": 0.24, "onset_of_direct_absorption_at_10_per_μm_eV": 2.94, "direct_absorption_at_589_nm_per_μm": 4.3, "efficiency_of_an_ideal_solar_cell_0.5_μm_thick_by_direct_absorption_percent": 14.2}, "ground_state": {"method": "r²SCAN+U", "program": "dft", "energy_above_hull_meV_per_atom": 8, "magnetic_order": "antiferromagnetic"}, "notes_on_the_results": {"notes": ["Every transition is moved up by 0.14 eV, which makes the least direct gap 1.69 eV, as in HSE06. The band gap in HSE06 is 1.58 eV, and without phonons nothing is absorbed between the two.", "The transition across r²SCAN+U's least direct gap is forbidden or nearly so: its Kane energy 2|p|²/m is under 0.01 eV. No transition at that point up to 3.0 eV higher has a mean Kane energy of 1 eV.", "Some polarisation reaches 1 per μm at 1.80 eV, and each has done so by 2.87 eV. But they don't all reach it at once until 3.49 eV.", "Up to 9 eV, the mean ε₂, smoothed, has 5 peaks, of which the lowest in energy and the most prominent are 1.2 at 2.0 eV, 2.9 at 4.4 eV, 5.8 at 6.6 eV and 5.6 at 8.0 eV.", "Light of 589 nm lies above the direct gap, so the index there is the real part of a complex one, which we haven't tested and which can change fast with the wavelength. The mean index doesn't rise from 656 nm to 486, where it is 2.53 and 2.30, so it has no Abbe number.", "Sunlight (AM1.5G) offers 26.1 mA/cm² above the band gap of 1.58 eV, of which a film 500 nm thick on a mirror, with no reflection at its front, absorbs 12.2 by direct transitions. With only the radiative loss of a perfect absorber with that gap, a film's efficiency would be 14.2%.", "HSE06 can hold up moments and open a false gap in a compound of a 4d or 5d metal that is really a metal, as many ruthenates and molybdates are."]}, "run_times": {"this_property": ["HSE06 single point with band energies (40 atoms, 16 k-points, bands at 3 k-points, spin-polarised): 2.2 min on 32 vCPUs (AMD EPYC).", "PBEsol+U single point, 2 runs (40 atoms, 8 k-points, spin-polarised): 27 to 47 s each on 4 vCPUs (AMD EPYC).", "PBEsol+U search for the lowest filling of the orbitals (40 atoms, 8 k-points, spin-polarised, light settings): 3.5 min on 4 vCPUs (AMD EPYC).", "HSE06 single point with band energies (40 atoms, 16 k-points, bands at 3 k-points, spin-polarised): 8.5 min on 32 vCPUs (AMD EPYC).", "r²SCAN+U single point with independent-particle optics, 2 runs (40 atoms, 96 k-points, spin-polarised): 4.5 min (1 k-point for the optics, 135 empty bands) and 2.4 h (191 empty bands) on 16 vCPUs (AMD EPYC).", "Together these used 46 vCPU-hours."]}}